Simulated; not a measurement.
{"defect": "B in place of Si", "passivant": "H", "place": "3.5 Å into the Si from interface 1, Si(001) under SiO₂", "stack": "SiO₂ on Si(001) (model 3)", "series": ["H beside an impurity on one Si site of Si (at Si85) in a stack of SiO₂ on Si(001) (model 3), by the impurity", "H beside B on the Si site of Si in a stack of SiO₂ on Si(001) (model 3), by its depth at interface 1, Si(001) under SiO₂"], "model": "The clean cell has 208 atoms and is 10.9 × 10.9 Å in the plane. It repeats 18 Å of Si and 12 Å of amorphous SiO₂, with no vacuum. In the plane the Si has r²SCAN's lattice constant (a = 5.444 Å). The film is one small, fully bonded network of about 2.2 g/cm³, which stands in for the glass. The channel's atoms with one, two and three bonds to O number 2, 5 and 2 at interface 1, and 2, 5 and 0 at interface 2. The cell is one of 48 networks that were annealed by switching bonds under a model of springs, with six H atoms on chosen sorts of site. The learned potential PET-MAD relaxed the lowest, and r²SCAN chose among eight for a low energy, a clean gap, a small field in the channel and a usual density. The cell was aged until 47 anneals and pushes with PET-MAD proposed nothing that r²SCAN put 0.01 eV lower. r²SCAN then relaxed its atoms and its period. A real interface has many local structures, and this is only one. The disorder of so small a cell leaves a built-in field of about 0.5 V/nm in the film, in HSE06, which shifts its levels with depth.", "method": "Plane-wave PAW DFT in our DFT code, with waves that fade out about a cutoff of 510 eV and end at 561, the one k-point (¼, ¼, ¼) and 0.01 eV of Gaussian smearing. The meta-GGA r²SCAN and the screened hybrid HSE06 each relaxed all the atoms, at a fixed lattice. The learned potential PET-MAD, which knows no charge, relaxed 46 starts of the bare defect and 84 with the passivant, and proposed their forms. Rough neutral single points, and then the relaxed states' orbitals, suggested which charges could be stable with the Fermi level between about -0.2 and 1.4 eV on HSE06's scale below. No charge past ±4 was tried, nor past ±2 in a cell that differs from the clean one only by an O atom or an added H. r²SCAN relaxed the likeliest forms, and any that were built by rule, with the charge +1, 0 or −1 when bare and 0, −1 or −2 with the passivant. In each charge that the bare defect or the passivated one held, it also relaxed any new form among the lowest two that another learned potential found from those forms and 32 or more distortions. For the bare and the passivated defect that search had two rounds, whose starts and forms are counted together, repeats included. The second had more and other distortions, and handed up to twice as many forms to r²SCAN. HSE06 relaxed the lowest of them, and further starts. Each charge's lowest state was then solved again with a free spin and a search for lower electronic states. A charge counts only if it stays at the defect, and its periodic images are removed by this study's own solution of Komsa and Pasquarello's model for layered dielectrics. The single points are only of the charges that HSE06 holds. So small a cell can't show a shallow level. A layer's band edges are calculated apart, in the same functional on a k-mesh, and lined up by the potential at its inner atoms. They are the bulk material's, and lack a thin layer's confinement, though a monolayer's are those of the lone sheet. A crystal's have r²SCAN's shift from spin–orbit coupling, which nothing else has, and a glass's lie in the tails of its bands. No energy has vibrations or temperature.", "known_errors": "Against 10 measured activation energies of H₂'s reaction with dangling bonds and of the H's loss, with zero-point terms, HSE06 was 0.35 eV off on average (16% of their size). That missed our marks, but beat predicting no change between like cases. The others' mean misses were: HISS 0.36 eV (17%), r²SCAN 0.39 eV (18%). At the Si and Ge of a channel, its barriers counted from H₂ in the gas were on average 0.33 eV too low (21%), and its energies to free an H atom 0.48 eV too high (18%). Some of the measured barriers count from H₂ dissolved in the oxide, which could move that first error by 0.1 eV (6%) either way. Those are all in Si, SiGe, SiC or SiO₂, and no other material's, passivant's or step's energy was checked. r²SCAN's anharmonic X–H stretches were on average 2.6% from 12 measured ones, some of them on free surfaces. That failed our check, as it did no better between like cases than predicting no change. Against 10 measured levels of dangling bonds at Si and SiC under SiO₂, HSE06 was 0.58 eV off on average (28% of the gap). That failed our check, as it did no better between like cases than predicting no change. On Si its +1/0 levels were on average 0.31 eV too low (28%), and its 0/−1 levels 0.13 eV too high (12%). On SiC those of a C adatom over a second-layer C, which may not be the measured centre, were 2.01 eV too high (62%). Against 46 measured levels of main-group defects in bulk crystals, placed in the middle of such stacks' channels, HSE06 gave a value for 43, and was 0.13 eV off on average (7% of the gap). That missed our marks, but beat predicting no change between like cases. Against 24 measured levels of transition metals placed likewise, HSE06 was 0.18 eV off on average (13% of the gap). That passed our check. Against 9 measured levels in insulators, which are less surely assigned, HSE06 gave a value for 7, and was 0.54 eV off on average (8% of the insulator's calculated gap), mostly too low. That missed our marks, but beat predicting no change between like cases. Against 36 measured valence offsets at insulators, HSE06 was 0.73 eV off on average (36% of their size), mostly too low. That missed our marks, but beat predicting no change between like cases. HSE06's isotropic hyperfine couplings were a median of 22% from 9 measured ones. That missed our marks, but beat predicting no change between like cases. This stack's HSE06 barrier for holes from Si into amorphous SiO₂, as a mean over its interfaces, is 0.69 eV (15%) under the median of 4 laboratories' measurements. This stack's HSE06 barrier for electrons from the valence edge of Si into amorphous SiO₂, as a mean over its interfaces, is 0.55 eV (13%) under the median of 2 laboratories' measurements. A 4×4 k-mesh moved r²SCAN's formation energies of seven defects by up to 0.03 eV (about 1%) in a stack on Si that is 12 Å wide, and a Si vacancy's by 0.18 eV (about 5%) in one of 11 Å. The search for forms had one round unless the method says two, and it can miss a lower one, above all in a glass. After one round, a harder search put some charge over 0.1 eV lower in r²SCAN in 18 of 70 random defects, by 0.55 eV on average (19% of those formation energies) and up to 1.3. After two, a third round did so in 8 of 50 others, by 0.47 eV on average (23% of those formation energies) and up to 1.0. A state with fewer than two unpaired electrons had our DFT code's light search for lower electronic states, and its standard one lowered none of 180 such states. In 139 defects, VASP's r²SCAN levels on the same structures differed by 0.02 eV on average (0.8% of the first layer's HSE06 gap). In 73 cases drawn at random, a wider search from another seed found a passivated form over 0.1 eV lower in r²SCAN for 21, by up to 3.44 eV (74% of its binding energy). In 69 cases, VASP's r²SCAN binding energy on the same structures differed by 0.03 eV on average (0.5%).", "notes": ["The lone interstitial: In HSE06's charge +1 it brings the new bonds Si55–H209 and Si64–H209. In HSE06's charge −1 it brings the new bond Si64–H209.", "At a level outside the gap of Si, one of the two charges would in time give its carrier to those bands. It stays at the defect here, since this thin cell's gap is wider or its own atoms hold it.", "Bare: In HSE06's charge 0 the unpaired carrier is diffuse, with 36% of its spin near the defect and at most 8% on any atom, and the level 0/−1 lies near or past a band edge. So that may be a shallow state which this small cell confines, and whose depth it can't give.", "With the passivant: In charge −2 it lies 2.4 Å into the Si from interface 1, Si(001) under SiO₂."], "conventions": "Edges, levels and orbitals count from each functional's own valence edge of Si, where that layer comes nearest to the bare defect, though a lone interstitial inside that layer counts from the edge at its own place. A built-in field makes that edge vary with depth, which moves any energy that changes the charge. A binding energy is what it takes to remove the passivant, and a reaction energy is negative where passivation gives energy off. An energy at an edge or at mid-gap has the Fermi level there in Si, and each defect in its lowest held charge. Atoms keep their numbers in the clean stack, added ones follow those, and z runs across the layers. Each near atom is at its periodic image nearest the defect, so a bond may cross the cell's edge. An IAO charge is an atom's charge in our DFT code's intrinsic atomic orbitals.", "band_edges_eV": {"HSE06": {"Si": {"valence": 0.0, "conduction": 1.13}, "amorphous SiO₂": {"valence": -3.42, "conduction": 4.05}}, "HISS": {"Si": {"valence": 0.0, "conduction": 1.41}, "amorphous SiO₂": {"valence": -3.92, "conduction": 4.62}}, "TASK": {"Si": {"valence": 0.0, "conduction": 1.0}, "amorphous SiO₂": {"valence": -3.23, "conduction": 5.27}}, "r²SCAN": {"Si": {"valence": 0.0, "conduction": 0.76}, "amorphous SiO₂": {"valence": -2.84, "conduction": 3.52}}, "G₀W₀ from HSE06, in the bulk crystal, on HSE06's scale, with no like correction to the defect's levels": {"known_error": "G₀W₀'s edges aren't shown to be better than the hybrids'. It has no vertex terms or vibrations, its gap of Si is 1.41 eV, or 26% over the 1.12 measured at room temperature, and a start from r²SCAN made seven crystals' gaps 6 to 15% narrower.", "Si": {"valence": -0.55, "conduction": 0.86}}}, "binding_energy_eV": {"against a free H atom": {"with both in charge 0": {"HSE06": 2.83, "HISS": 3.01}, "with both in charge −1": {"HSE06": 1.8, "HISS": 1.84, "r²SCAN": 1.98}, "at the valence edge": {"HSE06": 2.8, "HISS": 3.01, "r²SCAN": 2.67}, "at mid-gap": {"HSE06": 2.23, "HISS": 2.33, "r²SCAN": 2.29}, "at the conduction edge": {"HSE06": 1.8, "HISS": 1.84, "r²SCAN": 1.98}}, "against interstitial H, as found at one place 8.3 Å into the Si": {"at the valence edge, where HSE06 gives that the charge +1": {"HSE06": 1.41, "r²SCAN": 1.4}, "at mid-gap, where HSE06 gives that the charge +1": {"HSE06": 1.41, "r²SCAN": 1.4}, "at the conduction edge, where HSE06 gives that the charge −1": {"HSE06": 0.8, "r²SCAN": 1.04}}}, "reaction_energy_at_mid-gap_eV": {"exchanging atoms with H₂ molecules": {"HSE06": 0.03, "HISS": -0.07, "r²SCAN": 0.05}}, "effect on the gap of Si": {"bare, it has the charge −1 across the gap, as a fixed charge or an ionised acceptor; with the passivant, it has a deep level in the gap": ["HSE06", "TASK", "r²SCAN"], "bare, it has a level in the gap that may be shallow, as in HSE06 its carrier is diffuse; with the passivant, it has a deep level in the gap": ["HISS"]}, "lowest_held_charges_as_the_Fermi_level_rises_through_that_gap": {"bare": {"HSE06": ["−1"], "HISS": ["0", "−1"], "TASK": ["−1"], "r²SCAN": ["−1"]}, "passivated": {"HSE06": ["0", "−1"], "HISS": ["0", "−1"], "TASK": ["0", "−1"], "r²SCAN": ["0", "−1"]}}, "charge_transition_levels_eV": {"bare": {"0/−1": {"HSE06": -0.04, "HISS": 0.02}}, "passivated": {"0/−1": {"HSE06": 1.0, "HISS": 1.19, "TASK": 0.74, "r²SCAN": 0.68}, "−1/−2": {"HSE06": 1.48, "HISS": 1.92, "TASK": 1.39}}}, "agreement_of_the_functionals": {"spread_of_the_binding_energy_at_mid-gap": "0.10 eV, or 4% of HSE06's binding energy", "all_give_the_reaction_with_the_elements_one_sign": false}, "bare_at_mid-gap_in_HSE06": [{"charge": "−1", "net_spin_moment_mu_B": 0, "atoms": [{"atom": "B209", "bonds_angstrom": {"Si80": 2.073, "Si94": 2.091, "Si77": 2.115, "Si95": 2.122}, "bond_angles_degrees": [105.1, 105.2, 108.1, 109.4, 112.0, 116.9], "iao_charge": -0.76}], "new_bonds_angstrom": {"Si77–B209": 2.11, "Si80–B209": 2.07, "Si94–B209": 2.09, "Si95–B209": 2.12}, "largest_move_of_a_host_atom_angstrom": {"within 5 Å": 0.3, "beyond": 0.12}, "included_correction_for_periodic_images_eV": 0.04}], "passivated_in_HSE06": [{"charge": "0", "net_spin_moment_mu_B": 0, "atoms": [{"atom": "B209", "bonds_angstrom": {"Si80": 2.061, "Si94": 2.082, "Si95": 2.084, "Si77": 2.109}, "bond_angles_degrees": [105.5, 107.4, 108.9, 109.8, 110.8, 114.5], "iao_charge": -0.79}, {"atom": "H210", "bonds_angstrom": {"Si95": 1.489}, "iao_charge": -0.13}, {"atom": "Si90", "bonds_angstrom": {"O107": 1.926, "Si82": 2.346, "Si81": 2.351, "Si98": 2.378}, "bond_angles_degrees": [96.2, 103.5, 105.0, 112.2, 113.0, 124.3], "iao_charge": 0.27, "iao_charge_in_the_clean_stack": 0.47}, {"atom": "O108", "bonds_angstrom": {"Si97": 1.629, "Si98": 1.653}, "bond_angles_degrees": [125.5], "iao_charge": -0.89, "iao_charge_in_the_clean_stack": -0.89}, {"atom": "Si95", "bonds_angstrom": {"H210": 1.489, "B209": 2.084, "Si84": 2.381, "Si103": 2.5}, "bond_angles_degrees": [98.5, 103.6, 104.5, 107.6, 115.0, 124.5], "iao_charge": 0.29, "iao_charge_in_the_clean_stack": -0.11}, {"atom": "Si98", "bonds_angstrom": {"O203": 1.614, "O208": 1.626, "O108": 1.653, "Si90": 2.378}, "bond_angles_degrees": [91.6, 106.8, 108.0, 112.5, 114.7, 121.4], "iao_charge": 1.46, "iao_charge_in_the_clean_stack": 1.06}], "new_bonds_angstrom": {"Si77–B209": 2.11, "Si80–B209": 2.06, "Si90–O107": 1.93, "Si94–B209": 2.08, "Si95–B209": 2.08, "Si95–H210": 1.49, "Si98–O108": 1.65}, "broken_bonds_angstrom": {"Si90–O108": 2.93, "Si95–Si98": 3.76}, "largest_move_of_a_host_atom_angstrom": {"within 5 Å": 1.42, "beyond": 0.49}, "included_correction_for_periodic_images_eV": -0.01, "near_atoms_angstrom": {"Si95": [-0.09, 1.09, 0.23], "H210": [-1.05, 0.2, 0.94], "B209": [1.05, -0.2, -0.94], "Si77": [-0.21, -1.41, -2.11], "Si94": [2.23, -1.53, 0.15], "Si84": [-1.65, 2.42, -0.98], "Si80": [2.22, 0.95, -2.18], "O203": [-1.4, -0.69, 2.99], "Si103": [0.85, 2.68, 1.92], "Si82": [-1.67, -2.97, -0.97], "Si98": [-2.82, -0.55, 2.23], "Si90": [-3.28, -1.78, 0.25], "Si123": [0.06, -1.04, 3.63], "O171": [0.65, -2.35, 2.9], "O152": [1.18, 0.13, 3.6], "O208": [-3.2, 1.03, 2.16], "Si88": [3.62, 2.43, -0.93], "Si71": [1.0, 2.39, -3.63], "Si81": [-4.5, -0.3, -1.11], "Si70": [3.64, -0.25, -3.66], "O108": [-4.05, -1.3, 3.04], "O107": [-4.63, -2.91, 1.02], "Si97": [-5.32, -2.04, 2.35]}}, {"charge": "−1", "net_spin_moment_mu_B": 1, "atoms": [{"atom": "B209", "bonds_angstrom": {"Si80": 2.056, "Si94": 2.084, "Si95": 2.092, "Si77": 2.11}, "bond_angles_degrees": [105.3, 107.0, 108.2, 110.8, 111.5, 113.9], "iao_charge": -0.79}, {"atom": "H210", "bonds_angstrom": {"Si95": 1.472}, "iao_charge": -0.12}, {"atom": "Si90", "bonds_angstrom": {"Si82": 2.3, "Si81": 2.302, "Si98": 2.312}, "bond_angles_degrees": [109.7, 117.3, 131.2], "iao_charge": -0.14, "iao_charge_in_the_clean_stack": 0.47}, {"atom": "O108", "bonds_angstrom": {"Si97": 1.638, "Si98": 1.643}, "bond_angles_degrees": [131.6], "iao_charge": -0.9, "iao_charge_in_the_clean_stack": -0.89}, {"atom": "Si95", "bonds_angstrom": {"H210": 1.472, "B209": 2.092, "Si84": 2.393, "Si103": 2.486}, "bond_angles_degrees": [100.6, 102.8, 103.8, 106.5, 114.5, 125.6], "iao_charge": 0.28, "iao_charge_in_the_clean_stack": -0.11}, {"atom": "Si98", "bonds_angstrom": {"O203": 1.623, "O208": 1.632, "O108": 1.643, "Si90": 2.312}, "bond_angles_degrees": [104.3, 106.9, 108.5, 109.2, 111.2, 116.6], "iao_charge": 1.47, "iao_charge_in_the_clean_stack": 1.06}], "new_bonds_angstrom": {"Si77–B209": 2.11, "Si80–B209": 2.06, "Si94–B209": 2.08, "Si95–B209": 2.09, "Si95–H210": 1.47, "Si98–O108": 1.64}, "broken_bonds_angstrom": {"Si90–O108": 3.15, "Si95–Si98": 3.76}, "largest_move_of_a_host_atom_angstrom": {"within 5 Å": 1.39, "beyond": 0.35}, "hirshfeld_spins": {"Si90": 0.47}, "hyperfine_couplings_MHz": [{"atom": "Si90", "isotope": "Si-29", "isotropic": -183.9, "principal_values": [-318.2, -117.0, -116.5]}, {"atom": "Si76", "isotope": "Si-29", "isotropic": -55.7, "principal_values": [-58.8, -55.4, -53.0]}, {"atom": "Si77", "isotope": "Si-29", "isotropic": -36.6, "principal_values": [-39.5, -36.6, -33.8]}, {"atom": "H210", "isotope": "H-1", "isotropic": 29.5, "principal_values": [24.3, 26.1, 38.0]}], "localised_orbitals": [{"eV": 0.61, "spin": "up", "filling": 1.0, "share_on_the_near_atoms": 0.59, "largest_shares": {"Si90": 0.38}}], "included_correction_for_periodic_images_eV": 0.02}, {"charge": "−2", "net_spin_moment_mu_B": 0, "atoms": [{"atom": "B209", "bonds_angstrom": {"Si80": 2.051, "Si94": 2.077, "Si95": 2.087, "Si77": 2.102}, "bond_angles_degrees": [105.4, 107.5, 109.7, 109.9, 110.7, 113.6], "iao_charge": -0.8}, {"atom": "H210", "bonds_angstrom": {"Si95": 1.461}, "iao_charge": -0.12}, {"atom": "Si90", "bonds_angstrom": {"Si82": 2.32, "Si98": 2.321, "Si81": 2.322}, "bond_angles_degrees": [104.7, 112.8, 123.8], "iao_charge": -0.33, "iao_charge_in_the_clean_stack": 0.47}, {"atom": "O108", "bonds_angstrom": {"Si97": 1.63, "Si98": 1.648}, "bond_angles_degrees": [133.1], "iao_charge": -0.9, "iao_charge_in_the_clean_stack": -0.89}, {"atom": "Si95", "bonds_angstrom": {"H210": 1.461, "B209": 2.087, "Si84": 2.386, "Si103": 2.544}, "bond_angles_degrees": [90.0, 102.3, 109.1, 113.8, 115.1, 124.3], "iao_charge": 0.3, "iao_charge_in_the_clean_stack": -0.11}, {"atom": "Si98", "bonds_angstrom": {"O203": 1.639, "O208": 1.644, "O108": 1.648, "Si90": 2.321}, "bond_angles_degrees": [105.5, 107.1, 107.5, 107.8, 112.3, 116.1], "iao_charge": 1.42, "iao_charge_in_the_clean_stack": 1.06}], "new_bonds_angstrom": {"Si77–B209": 2.1, "Si80–B209": 2.05, "Si94–B209": 2.08, "Si95–B209": 2.09, "Si95–H210": 1.46, "Si98–O108": 1.65}, "broken_bonds_angstrom": {"Si90–O108": 3.32, "Si95–Si98": 3.65}, "largest_move_of_a_host_atom_angstrom": {"within 5 Å": 1.34, "beyond": 0.3}, "localised_orbitals": [{"eV": 1.2, "spin": "both", "filling": 1.0, "share_on_the_near_atoms": 0.55, "largest_shares": {"Si90": 0.3, "Si103": 0.05}}], "included_correction_for_periodic_images_eV": 0.09}], "hydrogen's_vibrations_in_r²SCAN": {"charge": "0", "stretches_with_only_that_bond's_atoms_moving_per_cm": [{"bond": "Si95–H210", "length_angstrom": 1.49, "with_H": {"harmonic": 2167, "anharmonic_fundamental": 2094}, "with_D": {"harmonic": 1560, "anharmonic_fundamental": 1521}}], "harmonic_modes_of_its_H_with_all_other_atoms_held_per_cm": [573, 665, 2143], "their_zero_point_energy_eV": {"H": 0.21, "D": 0.148}}, "higher_forms_with_the_passivant": {"charge 0": {"r²SCAN": [{"eV_higher": 0.33, "net_spin_moment_mu_B": 0, "new_bonds_angstrom": {"Si77–B209": 2.09, "Si80–B209": 2.06, "Si94–B209": 2.07, "Si95–H210": 1.63, "B209–H210": 1.42}}, {"eV_higher": 0.37, "net_spin_moment_mu_B": 0, "new_bonds_angstrom": {"Si77–H210": 1.65, "Si80–B209": 2.06, "Si94–B209": 2.09, "Si95–B209": 2.1, "B209–H210": 1.36}}, {"eV_higher": 0.42, "net_spin_moment_mu_B": 0, "new_bonds_angstrom": {"Si77–B209": 2.13, "Si80–B209": 2.09, "Si90–H210": 1.57, "Si94–B209": 2.1, "Si95–B209": 2.14, "Si98–H210": 1.6}, "broken_bonds_angstrom": {"Si90–Si98": 2.96}}, {"eV_higher": 0.49, "net_spin_moment_mu_B": 0, "new_bonds_angstrom": {"Si77–B209": 2.11, "Si80–B209": 2.06, "Si94–H210": 1.61, "Si95–B209": 2.1, "B209–H210": 1.37}}, {"eV_higher": 0.52, "net_spin_moment_mu_B": 0, "new_bonds_angstrom": {"Si77–B209": 2.13, "Si80–B209": 2.08, "Si94–B209": 2.04, "Si94–H210": 1.6, "Si95–B209": 2.12, "Si101–H210": 1.6}, "broken_bonds_angstrom": {"Si94–Si101": 3.18}}, {"eV_higher": 0.7, "net_spin_moment_mu_B": 0, "new_bonds_angstrom": {"Si77–B209": 2.12, "Si80–B209": 2.05, "Si94–B209": 2.05, "Si94–H210": 1.5, "Si95–B209": 2.1, "Si101–O174": 1.86}, "broken_bonds_angstrom": {"Si94–Si101": 3.79}}, {"eV_higher": 0.89, "net_spin_moment_mu_B": 0, "new_bonds_angstrom": {"Si77–B209": 2.13, "Si80–B209": 2.08, "Si94–B209": 2.09, "Si95–B209": 2.08, "Si95–H210": 1.54, "Si98–H210": 1.54}, "broken_bonds_angstrom": {"Si95–Si98": 2.96}}]}, "charge −1": {"r²SCAN": [{"eV_higher": 0.23, "net_spin_moment_mu_B": 1, "new_bonds_angstrom": {"Si77–B209": 2.12, "Si80–B209": 2.06, "Si90–O107": 1.7, "Si94–B209": 2.1, "Si95–B209": 2.08, "Si95–H210": 1.49, "Si98–O108": 1.66}, "broken_bonds_angstrom": {"Si89–O107": 2.71, "Si90–O108": 2.96, "Si95–Si98": 3.63}}, {"eV_higher": 0.5, "net_spin_moment_mu_B": 1, "new_bonds_angstrom": {"Si77–B209": 2.06, "Si80–B209": 2.05, "Si94–B209": 2.04, "B209–H210": 1.28}}, {"eV_higher": 0.66, "net_spin_moment_mu_B": 1, "new_bonds_angstrom": {"Si80–B209": 2.05, "Si94–B209": 2.07, "Si95–B209": 2.07, "B209–H210": 1.29}}, {"eV_higher": 0.78, "net_spin_moment_mu_B": 1, "new_bonds_angstrom": {"Si77–B209": 2.09, "Si80–B209": 2.04, "Si94–H210": 1.76, "Si95–B209": 2.06, "B209–H210": 1.31}}, {"eV_higher": 1.27, "net_spin_moment_mu_B": 1, "new_bonds_angstrom": {"Si77–B209": 2.09, "Si80–B209": 2.05, "Si94–B209": 2.11, "Si94–H210": 1.54, "Si95–B209": 2.12}, "broken_bonds_angstrom": {"Si86–Si94": 2.73}}, {"eV_higher": 1.42, "net_spin_moment_mu_B": 1, "new_bonds_angstrom": {"Si77–B209": 2.11, "Si77–H210": 1.6, "Si80–B209": 2.07, "Si94–B209": 2.1, "Si95–B209": 2.1}}]}, "charge −2": {"r²SCAN": [{"eV_higher": 0.23, "net_spin_moment_mu_B": 0, "new_bonds_angstrom": {"Si77–B209": 2.12, "Si80–B209": 2.06, "Si90–O107": 1.7, "Si94–B209": 2.1, "Si95–B209": 2.08, "Si95–H210": 1.49, "Si98–O108": 1.66}, "broken_bonds_angstrom": {"Si89–O107": 2.78, "Si90–O108": 2.97, "Si95–Si98": 3.62}}, {"eV_higher": 0.72, "net_spin_moment_mu_B": 0, "new_bonds_angstrom": {"Si77–B209": 2.11, "Si77–H210": 1.65, "Si80–B209": 2.07, "Si94–B209": 2.08, "Si95–B209": 2.12}, "broken_bonds_angstrom": {"Si69–Si77": 2.69}}, {"eV_higher": 0.9, "net_spin_moment_mu_B": 0, "new_bonds_angstrom": {"Si77–B209": 2.09, "Si80–B209": 2.05, "Si94–B209": 2.08, "Si94–H210": 1.6, "Si95–B209": 2.12}, "broken_bonds_angstrom": {"Si86–Si94": 2.7}}, {"eV_higher": 0.95, "net_spin_moment_mu_B": 0, "new_bonds_angstrom": {"Si77–B209": 2.12, "Si77–H210": 1.65, "Si80–B209": 2.06, "Si94–B209": 2.1, "Si95–B209": 2.09}}]}}, "run_times": ["r²SCAN relaxation in our DFT code, 80 runs (208 to 209 atoms): 37 to 818 s each on 16 vCPUs (AMD EPYC, Intel Xeon, Intel Xeon 6975P-C).", "search of the defect's forms with the learned potential PET-MAD, 6 runs (208 to 209 atoms): 206 to 554 s each on 16 vCPUs (AMD EPYC, Intel Xeon).", "r²SCAN single point with a search for lower states in our DFT code, 10 runs (208 to 209 atoms): 67 to 681 s each on 16 vCPUs (AMD EPYC, Intel Xeon).", "r²SCAN rough single points on the proposed forms in our DFT code, 16 runs (208 to 209 atoms): 41 to 224 s each on 16 vCPUs (AMD EPYC, Intel Xeon, Intel Xeon Platinum 8259CL).", "relaxations with a learned potential, and not DFT, 14 runs (208 to 209 atoms): 4 to 12 s each on one shared H100.", "HSE06 relaxation in our DFT code (208 atoms): 17 s on one H200.", "HSE06 single point with a search for lower states in our DFT code (208 atoms): 27 s on one H200.", "HSE06 relaxation in our DFT code, 9 runs (208 to 209 atoms): 277 to 896 s each on 16 vCPUs (AMD EPYC 9755, Intel Xeon, Intel Xeon 6975P-C, Intel Xeon Platinum 8488C).", "HSE06 single point with a search for lower states in our DFT code, 8 runs (208 to 209 atoms): 700 to 938 s each on 16 vCPUs (AMD EPYC, Intel Xeon).", "HISS single point with a search for lower states in our DFT code, 5 runs (208 to 209 atoms): 788 to 1,243 s each on 16 vCPUs (AMD EPYC, Intel Xeon).", "HISS single point with a search for lower states in our DFT code (208 atoms): 50 s on one H200.", "TASK single point with a search for lower states in our DFT code, 6 runs (208 to 209 atoms): 72 to 184 s each on 16 vCPUs (AMD EPYC, Intel Xeon).", "HSE06 relaxation in our DFT code (209 atoms): 19 s on one H100.", "r²SCAN displacements of hydrogen in our DFT code (209 atoms): 279 s on 16 vCPUs (AMD EPYC)."]}